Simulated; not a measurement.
{"series": "Binding of C₂O₄²⁻, to give Co(III) with n × oxalate, at a net charge of +3 − 2n", "what_changes": "the number of ligands, n", "about": "These values are gathered from the members' own records, and the series may have further members that aren't given here. A pair of members is compared in the methods that have both. The methods disagree on it if two put it in opposite orders, each by more than any stated margin, and it's otherwise too close to tell if one is within that margin. Signs are counted likewise. A percentage is null where the mean size is within the margin. Agreement between methods doesn't show that they're right.", "quantities": [{"quantity": "log₁₀ K of binding, with 12 outer waters", "methods_and_checks": ["Single points in def2-TZVPD and SMD water, with any CCSD(T) in a local approximation (DLPNO) and near its basis limit, on B3LYP-D4's structures and vibrations of the lowest forms that a learned potential proposed, at 25 °C. Any CCSD(T) has ωB97M-V's outer waters. All methods share their arrangements, which scatter by about 6 kJ/mol a solute, so small differences between members may be chance. Against 553 binding constants that were measured, or follow from measured constants, ωB97M-V's values with 12 outer waters were 2.5 powers of ten off on average (50% of their mean size), with a mean error of +1.8. The other methods' average misses were: PBE0-D3(BJ) 3.3, r²SCAN-D4 2.9, CCSD(T) 2.5 (on 131). Between like-charged cases that differ only in the ion or the ligand, the 2741 changes were off by 67% of their measured mean size, and 92% of the 1754 of a power of ten or more had the right sign. Within one oxidation state, the 2708 changes were off by 67% of their measured mean size, and 92% of the 1736 of a power of ten or more had the right sign. The check of ωB97M-V, whose marks were 2 powers of ten, 50% and 85%, was missed."], "members": [{"member": "n = 1", "note": "[Co(H₂O)₆]³⁺ + C₂O₄²⁻ ⇌ [Co(C₂O₄)(H₂O)₄]⁺ + 2 H₂O. Its record lists a doubt.", "ωB97M-V": 14.0, "PBE0-D3(BJ)": 14.6, "r²SCAN-D4": 15.6, "CCSD(T)": 20.4}, {"member": "n = 2", "note": "[Co(C₂O₄)(H₂O)₄]⁺ + C₂O₄²⁻ ⇌ [Co(C₂O₄)₂(H₂O)₂]⁻ + 2 H₂O. Its record lists a doubt.", "ωB97M-V": 11.6, "PBE0-D3(BJ)": 14.2, "r²SCAN-D4": 13.2, "CCSD(T)": 10.3}], "agreement": {"margin": 0.5, "all methods": {"on_each_member's_sign": {"agree": 2, "disagree": 0}, "on_each_pair's_order": {"agree": 0, "disagree": 0, "too_close_to_tell": 1}}, "PBE0-D3(BJ) against ωB97M-V": {"on_each_member's_sign": {"agree": 2, "disagree": 0}, "on_each_pair's_order": {"agree": 0, "disagree": 0, "too_close_to_tell": 1}, "mean_difference": 1.6, "mean_absolute_difference_as_percent_of_the_mean_size": 12.5, "mean_absolute_difference_in_changes_between_members_as_percent_of_their_mean_size": 83.3}, "r²SCAN-D4 against ωB97M-V": {"on_each_member's_sign": {"agree": 2, "disagree": 0}, "on_each_pair's_order": {"agree": 1, "disagree": 0}, "mean_difference": 1.6, "mean_absolute_difference_as_percent_of_the_mean_size": 12.5, "mean_absolute_difference_in_changes_between_members_as_percent_of_their_mean_size": 0.0}, "CCSD(T) against ωB97M-V": {"on_each_member's_sign": {"agree": 2, "disagree": 0}, "on_each_pair's_order": {"agree": 1, "disagree": 0}, "mean_difference": 2.55, "mean_absolute_difference_as_percent_of_the_mean_size": 30.1, "mean_absolute_difference_in_changes_between_members_as_percent_of_their_mean_size": 320.8}}}, {"quantity": "log₁₀ K of binding, with no outer waters", "methods_and_checks": ["Single points in def2-TZVPD and SMD water, with any CCSD(T) in a local approximation (DLPNO) and near its basis limit, on B3LYP-D4's structures and vibrations of the lowest forms that a learned potential proposed, at 25 °C. Each species' form was chosen by ωB97M-V, allowing for outer waters, and so needn't be its lowest without them, or in another method. Against 553 binding constants that were measured, or follow from measured constants, ωB97M-V's values with no outer waters were 9.3 powers of ten off on average (185% of their mean size), with a mean error of +9.3. The other methods' average misses were: PBE0-D3(BJ) 10.0, r²SCAN-D4 10.1, LC-ωPBE-D3(BJ) 10.4, CCSD(T) 9.1 (on 188). Between like-charged cases that differ only in the ion or the ligand, the 2741 changes were off by 121% of their measured mean size, and 93% of the 1754 of a power of ten or more had the right sign. Within one oxidation state, the 2708 changes were off by 120% of their measured mean size, and 93% of the 1736 of a power of ten or more had the right sign. The check of ωB97M-V, whose marks were 2 powers of ten, 50% and 85%, was missed."], "members": [{"member": "n = 1", "note": "[Co(H₂O)₆]³⁺ + C₂O₄²⁻ ⇌ [Co(C₂O₄)(H₂O)₄]⁺ + 2 H₂O. Its record lists a doubt.", "ωB97M-V": 29.9, "PBE0-D3(BJ)": 30.6, "r²SCAN-D4": 32.3, "LC-ωPBE-D3(BJ)": 30.7, "CCSD(T)": 36.3}, {"member": "n = 2", "note": "[Co(C₂O₄)(H₂O)₄]⁺ + C₂O₄²⁻ ⇌ [Co(C₂O₄)₂(H₂O)₂]⁻ + 2 H₂O. Its record lists a doubt.", "ωB97M-V": 23.1, "PBE0-D3(BJ)": 23.2, "r²SCAN-D4": 24.2, "LC-ωPBE-D3(BJ)": 23.6, "CCSD(T)": 21.8}], "agreement": {"margin": 0.5, "all methods": {"on_each_member's_sign": {"agree": 2, "disagree": 0}, "on_each_pair's_order": {"agree": 1, "disagree": 0}}, "PBE0-D3(BJ) against ωB97M-V": {"on_each_member's_sign": {"agree": 2, "disagree": 0}, "on_each_pair's_order": {"agree": 1, "disagree": 0}, "mean_difference": 0.4, "mean_absolute_difference_as_percent_of_the_mean_size": 1.5, "mean_absolute_difference_in_changes_between_members_as_percent_of_their_mean_size": 8.8}, "r²SCAN-D4 against ωB97M-V": {"on_each_member's_sign": {"agree": 2, "disagree": 0}, "on_each_pair's_order": {"agree": 1, "disagree": 0}, "mean_difference": 1.75, "mean_absolute_difference_as_percent_of_the_mean_size": 6.6, "mean_absolute_difference_in_changes_between_members_as_percent_of_their_mean_size": 19.1}, "LC-ωPBE-D3(BJ) against ωB97M-V": {"on_each_member's_sign": {"agree": 2, "disagree": 0}, "on_each_pair's_order": {"agree": 1, "disagree": 0}, "mean_difference": 0.65, "mean_absolute_difference_as_percent_of_the_mean_size": 2.5, "mean_absolute_difference_in_changes_between_members_as_percent_of_their_mean_size": 4.4}, "CCSD(T) against ωB97M-V": {"on_each_member's_sign": {"agree": 2, "disagree": 0}, "on_each_pair's_order": {"agree": 1, "disagree": 0}, "mean_difference": 2.55, "mean_absolute_difference_as_percent_of_the_mean_size": 14.5, "mean_absolute_difference_in_changes_between_members_as_percent_of_their_mean_size": 113.2}}}, {"quantity": "the product's shortest bond from the centre to that ligand, in Å", "methods_and_checks": ["B3LYP-D4 in C-PCM water, with no outer waters. Each species' form was chosen by ωB97M-V, allowing for outer waters, and so needn't be its lowest without them, or in another method."], "members": [{"member": "n = 1", "note": "In [Co(C₂O₄)(H₂O)₄]⁺.", "B3LYP-D4": 1.867}, {"member": "n = 2", "note": "In [Co(C₂O₄)₂(H₂O)₂]⁻.", "B3LYP-D4": 1.88}]}]}